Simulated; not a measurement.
{"formula": "Rb3AuSe2", "space_group": "R-3c", "property": "spin–orbit splittings at the band edges", "method": {"name": "r²SCAN with spin–orbit coupling", "program": "dft", "known_error": "In our tests on 11 semiconductors with no atom heavier than tellurium, r²SCAN's split-off energies were typically 5% under the measured ones (in Carrier and Wei, arXiv:cond-mat/0403409), while its gaps are usually too narrow, and its spin splittings have had only one test against measurement (Sakano et al., arXiv:1205.3005)."}, "notes": ["The bands, and so the gap, were made self-consistent with spin–orbit coupling, with no atom moved.", "The crystal has an inversion, which with time reversal keeps every level twofold, so no band's spins are split.", "The remaining notes are on the crystal's structure and ground state.", "The gap in r²SCAN+rVV10 is typically 20 to 30% too narrow, by our tests.", "With spin–orbit coupling a gap in r²SCAN+rVV10 is usually too narrow, so it needn't be nearer the real one than the gap without."], "values": {"r²SCAN_gap_without_the_coupling_eV": 2.44, "r²SCAN_gap_with_the_coupling_eV": 2.29, "valence_top_at": "Γ", "conduction_bottom_at": "Γ", "valence_spin_splitting_meV": 0, "valence_spin_splitting_coefficient_α_eV_Å": 0, "conduction_spin_splitting_meV": 0, "conduction_spin_splitting_coefficient_α_eV_Å": 0}, "structure": {"cell": {"a": 9.268, "c": 18.462}, "sites": [["Rb", "18e", 0.2901, 0, 0.25], ["Au", "6b", 0, 0, 0], ["Se", "12c", 0, 0, 0.1317]], "relaxed_in": "r²SCAN+rVV10", "starting_structure": "a calculated one, made by putting other elements into a structure from the Materials Project or the Crystallography Open Database and relaxing it with the learned potential PET-OMat"}, "ground_state": {"method": "r²SCAN+rVV10", "program": "dft", "energy_above_hull_meV_per_atom": 0, "magnetic_order": "none"}, "notes_on_the_results": {"notes": ["Without the coupling, neither edge is a threefold level that lies clear of the other bands, so no split-off energy is given."]}, "run_times": {"this_property": ["r²SCAN single point, 2 runs (12 atoms): 15 s (3×3×3 k-mesh) and 27 s (80 k-points) on 4 vCPUs (Intel Xeon).", "r²SCAN single point with band energies, 2 runs (12 atoms, 3×3×3 k-mesh): 16 s (bands at 3 k-points) and 41 s (bands at 35 k-points) on 4 vCPUs (Intel Xeon).", "r²SCAN+SOC single point with band energies (12 atoms, 3×3×3 k-mesh, with a search for the band edges over many further k-points): 17 s on 16 vCPUs (Intel Xeon).", "Together these used 11 vCPU-minutes."]}}